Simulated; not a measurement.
{"material": "amorphous SiO₂/largely crystalline HfO₂ with an oxide layer of 75% Li and 25% Pb", "family": "dipole layers between amorphous silica and largely crystalline hafnia", "design": {"dopant": "Li", "codopant": "Pb", "share": 25}, "added_cations_1e14_per_cm2": {"Li": 5.44, "Pb": 1.81}, "method": "Learned potentials made this structure. NEP89 quenched the two films, and PET-MAD relaxed them, and then, with every mass set to 25 u, melted the middle of the stack at 5000 K, held it at 3200 K for 4.5 ps, cooled it to 1400 K in 9 ps and then to 100 K, and relaxed it. r²SCAN at 500 eV (PAW, Γ point, dipole correction) then relaxed it for up to 12 steps, towards 0.12 eV/Å. Atoms tagged 0 stayed where the potentials put them, and those tagged 2 moved as one body. The undoped stacks' and crystalline oxides' values were calculated beforehand in the DFT code, with the same PAW files. A threshold shift is the vacuum step of a blank, which is the same stack with a layer of HfO₂, less this stack's.", "check_against_measurements": "This method missed its check: for six elements, differences between mean shifts were 0.32 V off, where 0.25 was allowed and predicting no change gives 0.44. That supports a large change's direction, and not its size. The other quantities are unchecked. No measured shift was compared for Li. No measured shift was compared for Pb.", "limits": "There is no silicon channel, gate metal or fixed charge, and the layer was put at the interface by hand. The potentials have no explicit long-range electrostatics. PET-MAD's energies favour large dipoles more than r²SCAN's do, so it probably exaggerates differences between layers. The slab's free faces can set its gap. The melt's height is fixed by an assumed volume for each oxide, which the added thickness mostly repeats.", "note": "This is one small glass. Its step scatters from glass to glass by 0.6 to 1.2 V, depending on the layer, so only the mean of many is a prediction. A state's shares are as the DFT code divides it among the atoms, and another division would give other shares.", "zero_of_the_shifts": "The blank only adds HfO₂ to HfO₂, which should shift nothing, yet its vacuum step lies 0.26 ± 0.05 V from that of the stack with no layer, for an unknown cause. So the zero of these shifts is unsure by about that much, and those from the blank were mostly more negative than the measured ones.", "threshold_shift_of_all_cells_V": {"mean": -0.996, "standard_error": 0.079, "cells": 126, "mean_from_the_stack_with_no_layer": -0.726}, "r2SCAN": {"vacuum_step_hafnia_less_silica_eV": 0.223, "slab_gap_eV": 3.854, "highest_filled_state_shares": {"Si": 0.04, "O": 0.89, "Hf": 0.02, "Li": 0.01, "Pb": 0.05}, "lowest_empty_state_shares": {"Si": 0.31, "O": 0.65, "Hf": 0.0, "Li": 0.03, "Pb": 0.01}, "threshold_shift_V": -2.245, "largest_force_left_eV_per_angstrom": 0.117, "dopants": {"Li": {"effective_coordination_number": 2.59, "oxygen_bond_angstrom": 1.936, "share_of_its_oxygens_on_Si": 0.59, "share_of_its_oxygens_on_Hf": 0.53}, "Pb": {"effective_coordination_number": 3.16, "oxygen_bond_angstrom": 2.337, "share_of_its_oxygens_on_Si": 0.71, "share_of_its_oxygens_on_Hf": 0.57}}, "Si_O_Si_bridges": 43, "oxygens_on_one_Si": 10, "O_O_bonds": 0}, "structure_from_the_learned_potentials": {"cell_angstrom": [10.5, 10.5, 28.0], "elements": "Si O Si O Si O Si Si O O O Si O Si O O O Si O O O O Si O Si O O O O Si O O O O O O Si Si Si Si Si O O O O O Si O O O O O O O O O Si O O O Si Si O O O Si O Si O O Si Si O O Hf Hf O O Hf O Hf O O O O Hf Hf O Hf O Hf O O Hf O O O O O Hf O Hf O O O O Hf O O O O Hf O O Hf O O Hf Hf O O Hf O Hf Hf O Hf O O O Hf O O O Hf O O O O O O Hf Hf O Li Li O Li Li Li O O O Pb Pb O Li", "tags": "0101000011111101111111011001100100101110100001111000001000010100110100101212211221211221122211122111212111112212111122111222121212212212221212221111111111111", "positions_angstrom": [[3.743, 9.258, 7.248], [4.788, 3.941, 10.871], [0.996, 9.025, 6.406], [3.963, 1.47, 10.805], [5.669, 6.847, 7.414], [3.729, 0.395, 7.461], [1.188, 6.043, 6.087], [9.689, 3.949, 5.856], [6.034, 8.564, 15.472], [3.447, 8.712, 13.999], [9.102, 3.535, 12.772], [8.743, 1.16, 9.305], [5.307, 7.375, 12.376], [1.857, 4.677, 10.552], [6.398, 7.084, 8.839], [7.747, 6.761, 13.596], [4.32, 2.905, 13.325], [6.646, 6.341, 12.596], [0.294, 4.768, 9.947], [9.236, 10.35, 10.084], [5.839, 4.979, 13.023], [1.604, 4.345, 12.102], [3.985, 4.706, 6.208], [8.53, 0.975, 12.647], [3.047, 0.266, 11.371], [5.349, 4.508, 5.282], [6.988, 3.467, 7.116], [8.727, 2.362, 10.377], [3.917, 9.403, 11.513], [10.188, 5.199, 8.521], [9.614, 4.097, 7.483], [2.34, 0.624, 12.785], [8.946, 6.193, 8.806], [3.477, 3.138, 6.447], [2.71, 5.988, 10.258], [4.702, 2.614, 8.528], [5.405, 3.559, 12.379], [6.514, 9.936, 14.739], [3.991, 2.839, 9.968], [4.295, 1.884, 7.144], [8.306, 2.438, 11.964], [2.595, 9.152, 6.099], [4.532, 5.652, 7.459], [8.241, 4.316, 5.15], [0.747, 9.041, 8.017], [2.499, 3.41, 9.711], [4.621, 8.806, 12.871], [8.384, 8.066, 10.389], [0.616, 8.342, 10.347], [8.18, 1.117, 6.112], [0.695, 7.567, 5.74], [9.844, 1.242, 8.121], [0.072, 10.287, 5.918], [0.232, 5.026, 5.269], [2.016, 10.462, 10.114], [2.716, 5.594, 5.683], [6.854, 4.629, 5.965], [5.634, 1.477, 6.332], [7.288, 1.22, 8.523], [6.694, 2.633, 12.096], [9.772, 1.103, 6.47], [9.644, 8.964, 10.793], [5.046, 8.304, 6.911], [3.22, 8.6, 8.641], [7.145, 5.946, 11.028], [7.729, 6.761, 9.755], [6.85, 6.189, 6.474], [1.681, 9.094, 9.346], [0.929, 5.877, 7.698], [10.278, 2.436, 5.672], [9.211, 10.254, 13.448], [7.044, 1.832, 7.027], [4.391, 10.082, 17.204], [3.117, 3.07, 20.837], [5.704, 1.281, 17.374], [1.869, 6.562, 22.424], [5.972, 4.817, 22.847], [9.918, 10.048, 17.34], [3.12, 10.1, 18.743], [0.722, 4.813, 22.85], [1.869, 3.065, 22.423], [4.368, 1.317, 19.172], [8.367, 3.064, 20.838], [9.587, 1.393, 19.179], [9.33, 2.687, 16.915], [9.78, 8.313, 21.319], [7.119, 3.065, 22.424], [7.072, 1.415, 18.862], [2.979, 2.907, 18.695], [0.724, 8.313, 22.844], [4.531, 8.317, 21.319], [5.646, 10.066, 21.034], [1.269, 6.279, 17.779], [5.483, 4.823, 17.625], [1.379, 3.282, 17.652], [0.724, 1.315, 22.846], [8.366, 6.568, 20.837], [1.323, 8.387, 15.645], [4.321, 3.026, 17.214], [5.697, 8.339, 17.463], [3.165, 4.818, 22.796], [8.156, 6.52, 18.667], [0.395, 6.561, 21.034], [6.932, 10.038, 17.335], [4.33, 8.328, 19.187], [1.854, 8.587, 18.55], [8.357, 10.041, 18.716], [9.175, 6.891, 16.946], [0.397, 3.065, 21.033], [3.115, 10.064, 20.836], [5.765, 9.87, 13.288], [9.782, 4.813, 21.32], [6.846, 4.772, 19.063], [3.96, 4.846, 19.097], [0.391, 1.441, 17.436], [4.128, 6.669, 17.1], [8.416, 1.318, 22.795], [1.868, 10.063, 22.421], [0.237, 8.057, 17.33], [1.824, 1.128, 18.876], [6.26, 0.949, 15.361], [9.782, 1.316, 21.32], [5.973, 1.315, 22.849], [7.117, 6.566, 22.422], [8.211, 3.101, 18.664], [3.166, 8.315, 22.794], [2.907, 6.755, 18.695], [3.165, 1.317, 22.789], [9.585, 8.237, 19.191], [8.413, 4.816, 22.792], [4.531, 4.816, 21.32], [9.435, 4.797, 19.12], [8.416, 8.316, 22.796], [8.365, 10.067, 20.838], [1.82, 10.018, 14.64], [5.645, 3.066, 21.035], [3.116, 6.566, 20.837], [5.974, 8.318, 22.846], [7.084, 8.244, 18.96], [0.393, 10.064, 21.034], [0.003, 0.218, 14.257], [4.533, 1.315, 21.318], [7.119, 10.065, 22.425], [5.645, 6.567, 21.032], [0.243, 4.753, 17.71], [7.809, 7.262, 15.349], [1.863, 0.748, 16.139], [3.135, 7.501, 15.471], [4.341, 6.095, 11.104], [10.203, 4.728, 12.094], [6.639, 6.436, 17.148], [6.768, 3.276, 17.025], [9.704, 9.121, 12.388], [2.226, 2.932, 13.763], [7.937, 2.861, 15.054], [8.121, 9.717, 14.509], [2.899, 6.481, 8.586]]}, "structure_after_r2SCAN": {"cell_angstrom": [10.5, 10.5, 28.0], "elements": "Si O Si O Si O Si Si O O O Si O Si O O O Si O O O O Si O Si O O O O Si O O O O O O Si Si Si Si Si O O O O O Si O O O O O O O O O Si O O O Si Si O O O Si O Si O O Si Si O O Hf Hf O O Hf O Hf O O O O Hf Hf O Hf O Hf O O Hf O O O O O Hf O Hf O O O O Hf O O O O Hf O O Hf O O Hf Hf O O Hf O Hf Hf O Hf O O O Hf O O O Hf O O O O O O Hf Hf O Li Li O Li Li Li O O O Pb Pb O Li", "tags": "0101000011111101111111011001100100101110100001111000001000010100110100101212211221211221122211122111212111112212111122111222121212212212221212221111111111111", "positions_angstrom": [[3.743, 9.258, 7.248], [4.875, 3.8, 10.916], [0.996, 9.025, 6.406], [4.127, 1.299, 10.727], [5.669, 6.847, 7.414], [3.729, 0.395, 7.461], [1.188, 6.043, 6.087], [9.689, 3.949, 5.856], [6.342, 8.377, 15.407], [3.73, 8.585, 13.944], [9.11, 3.533, 12.78], [8.745, 1.119, 9.302], [5.487, 7.215, 12.33], [1.84, 4.551, 10.605], [6.398, 7.084, 8.839], [7.974, 6.567, 13.49], [4.359, 2.809, 13.34], [6.804, 6.166, 12.555], [0.321, 4.698, 9.908], [9.233, 10.258, 10.003], [5.966, 4.836, 13.025], [1.565, 4.281, 12.162], [3.985, 4.706, 6.208], [8.803, 0.935, 12.62], [3.227, 0.111, 11.346], [5.349, 4.508, 5.282], [6.988, 3.467, 7.116], [8.761, 2.3, 10.387], [4.123, 9.262, 11.449], [10.188, 5.199, 8.521], [9.614, 4.097, 7.483], [2.579, 0.476, 12.775], [8.946, 6.193, 8.806], [3.477, 3.138, 6.447], [2.763, 5.819, 10.297], [4.702, 2.614, 8.528], [5.503, 3.405, 12.422], [6.775, 9.757, 14.676], [4.045, 2.731, 10.01], [4.295, 1.884, 7.144], [8.393, 2.38, 11.982], [2.595, 9.152, 6.099], [4.532, 5.652, 7.459], [8.241, 4.316, 5.15], [0.747, 9.041, 8.017], [2.512, 3.228, 9.867], [4.866, 8.674, 12.795], [8.348, 8.006, 10.442], [0.608, 8.226, 10.267], [8.18, 1.117, 6.112], [0.695, 7.567, 5.74], [9.844, 1.242, 8.121], [0.072, 10.287, 5.918], [0.232, 5.026, 5.269], [2.07, 10.345, 10.191], [2.716, 5.594, 5.683], [6.854, 4.629, 5.965], [5.634, 1.477, 6.332], [7.288, 1.22, 8.523], [6.77, 2.442, 12.157], [9.772, 1.103, 6.47], [9.654, 8.885, 10.738], [5.046, 8.304, 6.911], [3.22, 8.6, 8.641], [7.218, 5.78, 10.964], [7.722, 6.71, 9.755], [6.85, 6.189, 6.474], [1.685, 9.042, 9.345], [0.929, 5.877, 7.698], [10.278, 2.436, 5.672], [9.459, 10.183, 13.398], [7.044, 1.832, 7.027], [4.862, 9.881, 17.191], [3.643, 2.868, 20.807], [6.163, 1.071, 17.366], [2.394, 6.36, 22.393], [6.497, 4.614, 22.817], [10.405, 9.856, 17.321], [3.625, 9.88, 18.742], [1.248, 4.611, 22.819], [2.395, 2.862, 22.393], [4.886, 1.112, 19.143], [8.892, 2.861, 20.807], [10.099, 1.2, 19.156], [9.866, 2.532, 16.922], [10.306, 8.11, 21.289], [7.644, 2.862, 22.394], [7.59, 1.201, 18.808], [3.495, 2.713, 18.67], [1.25, 8.111, 22.813], [5.057, 8.114, 21.289], [6.171, 9.864, 21.003], [1.769, 6.07, 17.762], [5.99, 4.624, 17.563], [1.901, 3.091, 17.638], [1.25, 1.112, 22.816], [8.891, 6.365, 20.806], [1.696, 8.191, 15.596], [4.831, 2.821, 17.19], [6.178, 8.141, 17.434], [3.69, 4.616, 22.765], [8.659, 6.316, 18.632], [0.92, 6.359, 21.003], [7.425, 9.835, 17.261], [4.85, 8.118, 19.157], [2.371, 8.382, 18.479], [8.84, 9.845, 18.67], [9.672, 6.65, 16.909], [0.922, 2.862, 21.003], [3.641, 9.862, 20.805], [6.048, 9.698, 13.202], [10.307, 4.61, 21.29], [7.342, 4.576, 19.002], [4.484, 4.649, 19.049], [0.889, 1.254, 17.443], [4.609, 6.488, 17.058], [8.941, 1.116, 22.765], [2.393, 9.861, 22.39], [0.714, 7.833, 17.326], [2.35, 0.916, 18.814], [6.504, 0.744, 15.322], [10.307, 1.113, 21.289], [6.499, 1.112, 22.818], [7.643, 6.363, 22.392], [8.72, 2.908, 18.647], [3.692, 8.112, 22.764], [3.413, 6.545, 18.661], [3.691, 1.114, 22.758], [10.09, 8.022, 19.154], [8.938, 4.614, 22.762], [5.057, 4.614, 21.29], [9.942, 4.596, 19.09], [8.942, 8.113, 22.765], [8.891, 9.864, 20.808], [2.099, 9.832, 14.587], [6.171, 2.863, 21.004], [3.642, 6.363, 20.806], [6.5, 8.115, 22.816], [7.59, 8.049, 18.907], [0.918, 9.861, 21.003], [0.279, 0.075, 14.197], [5.059, 1.112, 21.287], [7.645, 9.863, 22.394], [6.17, 6.364, 21.002], [0.743, 4.546, 17.674], [8.108, 6.944, 15.312], [2.256, 0.614, 16.008], [3.565, 7.375, 15.466], [4.348, 5.851, 11.26], [10.226, 4.841, 12.367], [7.134, 6.25, 17.076], [7.28, 3.063, 16.971], [9.848, 9.057, 12.308], [2.264, 2.734, 13.771], [8.447, 2.448, 15.101], [8.388, 9.632, 14.456], [2.95, 6.446, 8.674]]}, "run_times": ["melt and quench of 2 cells with the learned potential PET-MAD, 64 runs (157 atoms): 3,296 to 5,521 s each on 4 vCPUs (AMD EPYC, Intel Xeon).", "r²SCAN relaxation, 126 runs (157 atoms): 100 to 691 s each on 16 vCPUs (AMD EPYC, Intel Xeon).", "HSE06 single point, 4 runs (157 atoms): 333 to 671 s each on 16 vCPUs (AMD EPYC, Intel Xeon)."]}